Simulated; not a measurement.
{"formula": "Mo3Se2S4", "space_group": "P3m1", "property": "band gap under pressure", "method": {"name": "r²SCAN+rVV10, from cells of slightly less and more volume with the shape and atoms relaxed, at 0 K", "program": "our DFT code", "known_error": "In our tests of r²SCAN on nine mostly stiff crystals without moments, the gap's dE/d ln V was on average 1.0 eV from the measured one and its dE/dP 7 meV per GPa, though a soft crystal's error per GPa can be many times that."}, "notes": ["Its molecules, chains or layers are only weakly bound to one another, so the modulus, and any slope per GPa, is rough."], "caution": "Some of these results are doubtful; see the notes after them.", "values": {"gap_slope_with_pressure_meV_per_GPa": null, "gap_slope_with_log_volume_eV": null, "least_direct_gap_slope_with_log_volume_eV": -1.55, "hydrostatic_bulk_modulus_GPa": 35.8}, "structure": {"cell": {"a": 3.214, "c": 19.581}, "sites": [["Mo", "1a", 0, 0, 0], ["Mo", "1a", 0, 0, 0.3572], ["Mo", "1b", "1/3", "2/3", 0.673], ["Se", "1b", "1/3", "2/3", 0.0863], ["Se", "1b", "1/3", "2/3", 0.9137], ["S", "1a", 0, 0, 0.5942], ["S", "1a", 0, 0, 0.7518], ["S", "1b", "1/3", "2/3", 0.2785], ["S", "1b", "1/3", "2/3", 0.436]], "relaxed_in": "r²SCAN+rVV10", "starting_structure": "a calculated one from the Alexandria database"}, "ground_state": {"method": "r²SCAN+rVV10", "program": "our DFT code", "energy_above_hull_meV_per_atom": 20, "band_gap_eV": 0.84, "magnetic_order": "none"}, "repeats": [{"of": "a calculation under pressure", "report": ["Where the record gives no value, any figure that this repeat has for it isn't a value either.", "This is VASP's calculation of the response to pressure, in r²SCAN+rVV10, after the crystal was relaxed again.", "Under pressure: with 2% less and more volume (steps of 0.02 in ln V), and the shape and atoms relaxed, the pressure changes by +0.83 and −0.61 GPa, which is a bulk modulus of 36.0 GPa.", "The r²SCAN+rVV10 gap changes by −21 meV when squeezed and by +14 meV when stretched, so dE/d ln V is 0.86 eV and dE/dP is −23.8 meV per GPa.", "The least direct gap changes by +35 meV when squeezed and by −31 meV when stretched, so its dE/d ln V is −1.67 eV and its dE/dP is 46.4 meV per GPa.", "To allow for noise, this repeat takes a kink 1.5 times as large as a first run would. It may leave a strained cell's shape less fully relaxed, and doesn't refine its search for the band edges."], "run_times": {"this_calculation": ["The learned potential PET-OMat, finite-difference Hessian to precondition DFT's relaxation, 6 runs (9 atoms): 8 to 11 s each on 4 vCPUs (AMD EPYC), summing to 58 s."]}}], "notes_on_the_results": {"notes": ["With 2% less and more volume (steps of 0.02 in ln V), and the shape and atoms relaxed, the pressure changes by +0.83 and −0.60 GPa, which is a bulk modulus of 35.8 GPa. Each 1% of volume changes a by 0.10% and c by 0.79%.", "The r²SCAN+rVV10 gap changes by −27 meV when squeezed and by +17 meV when stretched. Those make no single slope. The squeezed side alone gives a dE/d ln V of 1.36 eV and the stretched side 0.84, and neither counts as a result.", "The least direct gap changes by +31 meV when squeezed and by −31 meV when stretched, so its dE/d ln V is −1.55 eV and its dE/dP is 43.2 meV per GPa.", "Its elastic constants didn't settle whether the structure is mechanically stable, and these results are for it with its symmetry kept.", "The remaining notes are on the crystal's structure and ground state.", "At its size, the gap in r²SCAN+rVV10 is typically 20 to 40% too narrow, by our tests, and can be under half the real one."]}, "run_times": {"this_property": ["Our DFT code, r²SCAN+rVV10 relaxation in a fixed cell, 5 runs (9 atoms, 288 k-points): from 9 s (1 step) to 21 s (5 steps) on 16 vCPUs (AMD EPYC), summing to 64 s.", "Our DFT code, r²SCAN+rVV10 single point with band energies, 3 runs (9 atoms, 200 k-points, bands at 28 k-points): 15 to 16 s each on 4 vCPUs (AMD EPYC), summing to 46 s.", "Together these used 20 vCPU-minutes."]}}